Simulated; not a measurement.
{"material": "amorphous SiO₂/largely crystalline HfO₂ with an oxide layer of 50% Rb and 50% Tb", "family": "dipole layers between amorphous silica and largely crystalline hafnia", "design": {"dopant": "Rb", "codopant": "Tb", "share": 50}, "added_cations_1e14_per_cm2": {"Rb": 3.63, "Tb": 3.63}, "method": "Learned potentials made this structure. NEP89 quenched the two films, and PET-MAD relaxed them, and then, with every mass set to 25 u, melted the middle of the stack at 5000 K, held it at 3200 K for 4.5 ps, cooled it to 1400 K in 9 ps and then to 100 K, and relaxed it. r²SCAN in our DFT code at 500 eV (PAW, Γ point, dipole correction) then relaxed it for up to 12 steps, towards 0.12 eV/Å. Atoms tagged 0 stayed where the potentials put them, and those tagged 2 moved as one body. The undoped stacks' and crystalline oxides' values were calculated beforehand in our DFT code, with the same PAW files. A threshold shift is the vacuum step of a blank, which is the same stack with a layer of HfO₂, less this stack's. The learned potential is poor for open 4f shells, so it melted Y in place of Tb, and only the DFT relaxation tells the two apart. There Tb is trivalent, with its 4f electrons held in the core, so their levels are left out of the gap.", "check_against_measurements": "This method missed its check: for six elements, differences between mean shifts were 0.32 V off, where 0.25 was allowed and predicting no change gives 0.44. That supports a large change's direction, and not its size. The other quantities are unchecked. No measured shift was compared for Rb. No measured shift was compared for Tb.", "limits": "There is no silicon channel, gate metal or fixed charge, and the layer was put at the interface by hand. The potentials have no explicit long-range electrostatics. PET-MAD's energies favour large dipoles more than r²SCAN's do, so it probably exaggerates differences between layers. The slab's free faces can set its gap. The melt's height is fixed by an assumed volume for each oxide, which the added thickness mostly repeats.", "note": "This is one small glass. Its step scatters from glass to glass by 0.6 to 1.2 V, depending on the layer, so only the mean of many is a prediction. A state's shares are as our DFT code divides it among the atoms, and another division would give other shares.", "caution": "Some of these results are doubtful; see the notes after them.", "zero_of_the_shifts": "The blank only adds HfO₂ to HfO₂, which should shift nothing, yet its vacuum step lies 0.26 ± 0.05 V from that of the stack with no layer, for an unknown cause. So the zero of these shifts is unsure by about that much, and those from the blank were mostly more negative than the measured ones.", "threshold_shift_of_all_cells_V": {"mean": -1.155, "standard_error": 0.095, "cells": 125, "mean_from_the_stack_with_no_layer": -0.887}, "r2SCAN": {"vacuum_step_hafnia_less_silica_eV": -0.217, "slab_gap_eV": 4.138, "highest_filled_state_shares": {"Si": 0.0, "O": 0.95, "Hf": 0.03, "Tb": 0.01, "Rb": 0.01}, "lowest_empty_state_shares": {"Si": 0.16, "O": 0.62, "Hf": 0.08, "Tb": 0.03, "Rb": 0.11}, "threshold_shift_V": -1.31, "largest_force_left_eV_per_angstrom": 0.322, "dopants": {"Rb": {"effective_coordination_number": 6.66, "oxygen_bond_angstrom": 3.022, "share_of_its_oxygens_on_Si": 0.62, "share_of_its_oxygens_on_Hf": 0.42}, "Tb": {"effective_coordination_number": 5.75, "oxygen_bond_angstrom": 2.285, "share_of_its_oxygens_on_Si": 0.25, "share_of_its_oxygens_on_Hf": 0.8}}, "Si_O_Si_bridges": 45, "oxygens_on_one_Si": 6, "O_O_bonds": 0}, "structure_from_the_learned_potentials": {"cell_angstrom": [10.5, 10.5, 29.0], "elements": "Si O O O O O O O O O Si O Si O O Si Si Si O O O O Si O O O O O Si O O Si O O O Si Si O O O O O O O O Si O Si O O Si Si Si O Si Si Si Si O O Si O O Si O O O Si O O Si O O O Hf Hf Hf O O Hf Hf O O O O Hf O O O Hf O O Hf O O O Hf O O Hf Hf Hf O Hf O O O O Hf O Hf O O O Hf Hf O O O O Hf O Hf O Hf O O O O Hf O O O O O O O Hf O O O O Hf Hf Tb O Rb O O O Tb Tb Rb O Rb O Tb O Rb O", "tags": "1011111110001011000010010010010011111100010010001011111110001100110001112112111111112222111212121212212112212222211121222121221212221121112112221111111111111111", "positions_angstrom": [[6.52, 4.582, 11.723], [1.604, 3.578, 8.462], [8.846, 1.623, 9.558], [0.028, 3.196, 10.534], [7.825, 5.562, 11.754], [8.02, 9.726, 9.727], [6.649, 0.439, 11.834], [5.573, 4.971, 10.452], [5.42, 9.279, 10.348], [5.848, 6.997, 8.824], [1.526, 3.075, 6.928], [8.261, 9.441, 5.197], [5.779, 1.788, 11.436], [1.726, 1.472, 6.863], [9.792, 7.252, 11.848], [0.619, 8.247, 11.877], [8.939, 3.014, 5.843], [4.393, 4.19, 6.87], [9.164, 0.213, 7.32], [5.529, 4.785, 5.812], [4.873, 1.306, 10.156], [5.599, 0.946, 6.026], [9.341, 0.075, 5.703], [0.65, 9.276, 13.058], [7.541, 5.536, 7.382], [2.897, 3.779, 6.265], [4.607, 2.354, 12.451], [0.413, 10.182, 5.441], [8.28, 0.438, 8.641], [1.908, 7.196, 12.174], [4.138, 5.215, 8.103], [7.196, 8.347, 5.829], [1.51, 5.288, 10.415], [7.38, 8.24, 11.714], [0.684, 0.713, 9.681], [10.106, 1.61, 10.576], [1.424, 9.813, 9.338], [5.825, 4.758, 13.156], [1.435, 9.415, 7.681], [3.192, 10.084, 5.793], [8.231, 4.339, 5.14], [9.927, 1.207, 12.085], [5.116, 2.912, 7.566], [6.744, 0.899, 8.356], [8.377, 6.856, 9.59], [7.1, 5.345, 5.822], [7.702, 2.66, 6.867], [7.386, 6.855, 8.325], [2.921, 10.001, 9.983], [7.171, 6.848, 5.142], [1.454, 3.712, 10.036], [4.807, 5.929, 9.398], [3.21, 3.257, 12.405], [6.842, 3.014, 11.383], [4.452, 10.332, 9.592], [8.339, 7.006, 11.202], [6.91, 9.584, 10.921], [1.708, 10.411, 6.424], [7.702, 8.119, 7.359], [9.097, 1.572, 5.052], [5.678, 4.488, 14.78], [9.09, 3.437, 14.228], [4.488, 10.1, 8.022], [6.295, 1.896, 7.164], [0.757, 8.672, 10.28], [2.378, 2.784, 13.682], [5.653, 8.899, 5.847], [4.717, 10.113, 6.412], [10.487, 3.394, 6.354], [2.568, 2.914, 10.923], [2.633, 6.044, 11.308], [3.691, 6.694, 10.284], [4.666, 5.887, 23.948], [0.697, 2.098, 16.075], [8.314, 4.197, 15.793], [6.105, 9.39, 22.422], [10.308, 2.149, 17.921], [6.706, 5.516, 15.541], [6.556, 7.63, 18.167], [2.343, 0.794, 19.878], [7.744, 7.62, 19.77], [8.986, 9.397, 20.232], [6.439, 3.06, 15.133], [1.022, 5.855, 20.178], [2.224, 5.889, 23.897], [0.855, 2.389, 22.416], [9.917, 9.389, 23.948], [4.99, 0.64, 22.13], [6.397, 5.92, 20.273], [6.703, 1.219, 16.172], [1.309, 9.429, 20.279], [10.239, 7.639, 22.134], [7.849, 0.658, 19.796], [4.991, 7.638, 22.135], [4.619, 1.831, 16.63], [10.24, 4.14, 22.132], [10.388, 9.352, 18.761], [2.224, 2.389, 23.89], [1.105, 7.657, 18.057], [8.771, 4.137, 23.525], [6.108, 2.389, 22.426], [7.569, 4.03, 19.864], [9.917, 5.888, 23.948], [10.344, 6.013, 18.293], [6.409, 9.391, 20.107], [4.99, 4.138, 22.134], [2.266, 0.636, 21.934], [1.043, 2.368, 20.245], [0.856, 5.89, 22.422], [2.225, 9.392, 23.895], [3.518, 4.136, 23.522], [7.476, 2.391, 23.904], [7.518, 4.134, 21.941], [8.787, 5.623, 19.506], [4.924, 2.316, 18.629], [2.275, 4.11, 19.707], [7.518, 0.644, 21.941], [3.556, 2.468, 20.104], [7.517, 7.638, 21.94], [4.666, 9.388, 23.946], [3.518, 0.637, 23.52], [9.162, 7.793, 18.283], [6.105, 5.887, 22.424], [8.112, 0.502, 15.02], [3.52, 7.637, 23.524], [7.475, 9.392, 23.895], [0.733, 4.069, 18.225], [2.268, 4.14, 21.936], [4.029, 0.224, 18.935], [8.77, 7.638, 23.524], [9.919, 2.387, 23.945], [10.239, 0.638, 22.13], [5.809, 9.856, 16.276], [3.46, 3.789, 17.976], [4.666, 2.386, 23.948], [4.162, 4.659, 15.277], [9.627, 5.538, 16.471], [5.381, 9.358, 18.146], [7.476, 5.89, 23.897], [9.162, 0.34, 18.155], [6.549, 0.886, 18.223], [2.268, 7.638, 21.94], [0.855, 9.389, 22.42], [8.771, 0.638, 23.524], [2.547, 7.513, 19.729], [1.152, 0.56, 18.266], [7.937, 8.122, 15.545], [8.858, 2.488, 19.615], [3.994, 7.899, 18.091], [8.503, 2.592, 16.92], [2.881, 2.961, 15.978], [5.151, 5.862, 18.326], [0.15, 4.885, 12.949], [3.248, 4.923, 12.328], [2.588, 7.333, 15.574], [6.341, 2.306, 20.338], [9.846, 1.438, 14.257], [6.266, 3.927, 18.319], [3.064, 10.451, 12.925], [3.62, 5.651, 19.796]]}, "structure_after_r2SCAN": {"cell_angstrom": [10.5, 10.5, 29.0], "elements": "Si O O O O O O O O O Si O Si O O Si Si Si O O O O Si O O O O O Si O O Si O O O Si Si O O O O O O O O Si O Si O O Si Si Si O Si Si Si Si O O Si O O Si O O O Si O O Si O O O Hf Hf Hf O O Hf Hf O O O O Hf O O O Hf O O Hf O O O Hf O O Hf Hf Hf O Hf O O O O Hf O Hf O O O Hf Hf O O O O Hf O Hf O Hf O O O O Hf O O O O O O O Hf O O O O Hf Hf Tb O Rb O O O Tb Tb Rb O Rb O Tb O Rb O", "tags": "1011111110001011000010010010010011111100010010001011111110001100110001112112111111112222111212121212212112212222211121222121221212221121112112221111111111111111", "positions_angstrom": [[6.576, 4.454, 11.633], [1.604, 3.578, 8.462], [8.933, 1.678, 9.413], [0.164, 3.006, 10.69], [7.857, 5.472, 11.72], [8.043, 9.735, 9.726], [6.639, 0.352, 11.846], [5.623, 4.926, 10.403], [5.464, 9.199, 10.33], [5.848, 6.997, 8.824], [1.526, 3.075, 6.928], [8.261, 9.441, 5.197], [5.799, 1.696, 11.402], [1.726, 1.472, 6.863], [9.827, 7.149, 11.841], [0.633, 8.169, 11.853], [8.939, 3.014, 5.843], [4.393, 4.19, 6.87], [9.164, 0.213, 7.32], [5.529, 4.785, 5.812], [4.882, 1.213, 10.142], [5.599, 0.946, 6.026], [9.341, 0.075, 5.703], [0.648, 9.187, 13.058], [7.541, 5.536, 7.382], [2.897, 3.779, 6.265], [4.635, 2.261, 12.418], [0.413, 10.182, 5.441], [8.28, 0.438, 8.641], [1.928, 7.141, 12.176], [4.138, 5.215, 8.103], [7.196, 8.347, 5.829], [1.465, 5.211, 10.468], [7.417, 8.153, 11.67], [0.786, 0.697, 9.547], [10.148, 1.464, 10.466], [1.46, 9.752, 9.331], [5.909, 4.499, 13.089], [1.435, 9.415, 7.681], [3.192, 10.084, 5.793], [8.231, 4.339, 5.14], [9.789, 0.672, 11.759], [5.116, 2.912, 7.566], [6.744, 0.899, 8.356], [8.408, 6.814, 9.562], [7.1, 5.345, 5.822], [7.702, 2.66, 6.867], [7.386, 6.855, 8.325], [2.95, 9.865, 9.999], [7.171, 6.848, 5.142], [1.487, 3.642, 10.043], [4.823, 5.903, 9.398], [3.241, 3.153, 12.312], [6.864, 2.902, 11.225], [4.465, 10.242, 9.603], [8.378, 6.92, 11.177], [6.948, 9.522, 10.921], [1.708, 10.411, 6.424], [7.702, 8.119, 7.359], [9.097, 1.572, 5.052], [5.787, 3.804, 14.591], [9.134, 2.676, 13.761], [4.488, 10.1, 8.022], [6.295, 1.896, 7.164], [0.749, 8.633, 10.273], [2.315, 2.6, 13.471], [5.653, 8.899, 5.847], [4.717, 10.113, 6.412], [10.487, 3.394, 6.354], [2.748, 2.926, 10.765], [2.62, 5.953, 11.324], [3.692, 6.604, 10.311], [4.759, 4.814, 23.354], [0.871, 1.07, 15.612], [8.425, 3.232, 15.415], [6.198, 8.317, 21.827], [10.48, 1.062, 17.463], [6.853, 4.648, 15.496], [6.691, 6.653, 17.557], [2.458, -0.28, 19.295], [7.832, 6.549, 19.168], [9.073, 8.33, 19.654], [6.48, 2.302, 14.659], [1.152, 4.796, 19.59], [2.317, 4.816, 23.302], [0.947, 1.316, 21.822], [10.01, 8.316, 23.353], [5.083, -0.433, 21.536], [6.544, 4.854, 19.651], [6.642, 0.264, 15.567], [1.404, 8.371, 19.71], [10.332, 6.566, 21.539], [7.942, -0.412, 19.207], [5.084, 6.565, 21.54], [4.586, 0.908, 16.029], [10.333, 3.067, 21.538], [10.496, 8.281, 18.207], [2.317, 1.317, 23.295], [1.25, 6.625, 17.468], [8.863, 3.065, 22.931], [6.2, 1.316, 21.832], [7.68, 2.977, 19.274], [10.01, 4.816, 23.353], [10.531, 4.971, 17.71], [6.503, 8.352, 19.513], [5.083, 3.065, 21.539], [2.359, -0.436, 21.34], [1.125, 1.296, 19.568], [0.948, 4.817, 21.827], [2.317, 8.32, 23.3], [3.611, 3.064, 22.928], [7.568, 1.319, 23.309], [7.611, 3.062, 21.346], [8.927, 4.486, 18.819], [5.031, 1.257, 18.091], [2.464, 3.1, 19.177], [7.611, -0.429, 21.347], [3.655, 1.389, 19.567], [7.61, 6.566, 21.346], [4.758, 8.315, 23.351], [3.611, -0.436, 22.925], [9.301, 6.704, 17.736], [6.197, 4.815, 21.829], [8.022, -0.444, 14.433], [3.612, 6.564, 22.929], [7.568, 8.319, 23.3], [1.072, 3.046, 17.542], [2.361, 3.068, 21.341], [4.155, -0.816, 18.364], [8.862, 6.565, 22.93], [10.011, 1.315, 23.351], [10.332, -0.435, 21.535], [5.731, 8.903, 15.642], [3.746, 2.827, 17.569], [4.758, 1.313, 23.354], [4.319, 4.023, 15.204], [9.863, 4.546, 15.875], [5.481, 8.328, 17.542], [7.568, 4.817, 23.302], [9.299, -0.714, 17.604], [6.667, -0.165, 17.577], [2.36, 6.566, 21.345], [0.948, 8.316, 21.826], [8.863, -0.434, 22.93], [2.706, 6.486, 19.146], [1.297, -0.562, 17.672], [8.031, 7.218, 15.018], [8.957, 1.419, 19.039], [4.128, 6.873, 17.486], [8.761, 1.526, 16.317], [2.799, 2.263, 15.681], [5.273, 4.78, 17.594], [0.14, 4.644, 13.121], [3.248, 4.842, 12.356], [2.853, 6.705, 15.087], [6.44, 1.217, 19.741], [9.863, 0.573, 13.927], [6.446, 2.812, 17.705], [3.352, 10.066, 13.251], [3.785, 4.645, 19.246]]}, "notes_on_the_results": {"known_limit": "Where our DFT code holds a lanthanide's 4f shell in the core, it uses pslibrary's PAW files with an added f projector. That projector was set by agreement with VASP, so a repeat in VASP isn't wholly independent. "}, "run_times": ["melt and quench of 2 cells with the learned potential PET-MAD, 64 runs (160 atoms): 2,003 to 4,885 s each on 4 vCPUs (AMD EPYC, Intel Xeon).", "r²SCAN relaxation in our DFT code, 125 runs (160 atoms): 117 to 984 s each on 16 vCPUs (AMD EPYC, Intel Xeon).", "HSE06 single point in our DFT code, 4 runs (160 atoms): 508 to 634 s each on 16 vCPUs (AMD EPYC)."]}